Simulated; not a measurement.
{"formula": "C3H2AgN3O2", "space_group": "P2_1/c", "property": "refractive index and optical absorption", "method": {"name": "r²SCAN+rVV10 by independent particles, moved to HSE06's gap, without excitons, local fields, phonons or spin–orbit coupling", "program": "dft", "known_error": "In our tests on 54 crystals with direct gaps over 1.2 eV, it missed the refractive index measured below the gap by 3% on average, while Abbe numbers were about a quarter too high, and absorption near the edge was often only half the measured."}, "notes": ["Local fields would lower the index and the absorption most for light polarised perpendicular to its layers. In our tests on four layered semiconductors, that index less the one within the layers was 0.2 to 0.6 too high, so a large birefringence may be half the real one, and a small one many times too small or of the wrong sign.", "The onsets share the error of HSE06's gap. In our tests on 80 compounds of Cu or Ag, HSE06 missed the measured gap by 0.35 eV on average, and was usually too narrow.", "The remaining notes are on the crystal's structure and ground state.", "r²SCAN+rVV10 puts Cu's and Ag's filled d levels too high, so such a compound's gap is typically 0.6 to 1.1 eV too narrow, and can close."], "values": {"refractive_index_at_long_wavelengths": 1.93, "electronic_permittivity": 3.74, "refractive_index_at_589_nm": 2.04, "refractive_index_at_589_nm_by_polarisation": {"along c": 1.67, "along b": 2.17, "perpendicular to the bc plane": 2.22}, "birefringence_at_long_wavelengths": 0.483, "birefringence_at_589_nm": 0.55, "abbe_number": null, "onset_of_direct_absorption_at_1_per_μm_eV": 2.87, "onset_above_band_gap_eV": 0.14, "onset_of_direct_absorption_at_10_per_μm_eV": 3.02, "direct_absorption_at_589_nm_per_μm": 0, "efficiency_of_an_ideal_solar_cell_0.5_μm_thick_by_direct_absorption_percent": 6.5}, "structure": {"cell": {"a": 11.716, "b": 6.767, "c": 6.141, "beta": 95.77}, "sites": [["Ag", "4e", 0.0307, 0.2347, 0.401], ["C", "4e", 0.2172, 0.5677, 0.6811], ["C", "4e", 0.2402, 0.7172, 0.1876], ["C", "4e", 0.3521, 0.6375, 0.2141], ["O", "4e", 0.1155, 0.5085, 0.6539], ["O", "4e", 0.1661, 0.0889, 0.6735], ["N", "4e", 0.1497, 0.5997, 0.1676], ["N", "4e", 0.3054, 0.0557, 0.2049], ["N", "4e", 0.4423, 0.5659, 0.2356], ["H", "4e", 0.2875, 0.203, 0.1998], ["H", "4e", 0.3892, 0.0135, 0.2257]], "relaxed_in": "r²SCAN+rVV10", "starting_structure": "a measured one from the Crystallography Open Database"}, "ground_state": {"method": "r²SCAN+rVV10", "program": "dft", "energy_above_hull_meV_per_atom": 408, "magnetic_order": "none"}, "notes_on_the_results": {"notes": ["Every transition is moved up by 1.22 eV, which makes the least direct gap 2.75 eV, as in HSE06. That is also its band gap, to within 0.02 eV.", "The transition across r²SCAN+rVV10's least direct gap, at Γ, is forbidden or nearly so: its Kane energy 2|p|²/m is under 0.01 eV. No transition at that point up to 3.0 eV higher has a mean Kane energy of 1 eV.", "Some polarisation reaches 1 per μm at 2.77 eV, and at 2.97 eV all of them do, a spread of 0.20 eV. The first polarisation lies at 18° from c and the last at 4° from a, 82° apart.", "Up to 10 eV, the mean ε₂, smoothed by 0.1 eV, has peaks of 3.3 at 4.4 eV, 2.1 at 5.2 eV, 2.7 at 7.7 eV and 2.9 at 9.5 eV.", "The mean index rises by 0.1108 from 656 to 486 nm, for an Abbe number of 9.4, which doesn't count, since the crystal absorbs at or near those wavelengths.", "Sunlight (AM1.5G) offers 3.7 mA/cm² above the band gap of 2.73 eV, of which a film 500 nm thick on a mirror, with no reflection at its front, absorbs 2.9. With only the radiative loss of a perfect absorber with that gap, a film's efficiency would be 6.5%."]}, "run_times": {"this_property": ["HSE06 single point with band energies (44 atoms, 24 k-points, bands at 5 k-points): 30 s on 32 vCPUs (AMD EPYC).", "r²SCAN+rVV10 single point with independent-particle optics (44 atoms, 36 k-points, 18-point k-mesh for the optics, 233 bands, k·p interpolation between the k-points): 28 s on 16 vCPUs (AMD EPYC).", "r²SCAN+rVV10 single point with independent-particle optics (44 atoms, 36 k-points, 1 k-point for the optics, 59 empty bands): 24 s on 16 vCPUs (AMD EPYC).", "Together these used 30 vCPU-minutes."]}}